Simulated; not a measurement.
{"material": "amorphous Si₄₀Al₃₁Hf₂₉ oxynitride with 26% N", "nominal_atomic_percent": {"Al": 11.77, "Hf": 11.02, "N": 16.12, "O": 45.89, "Si": 15.19}, "how_its_cells_were_made": "The learned potential PET-MAD-S 1.6 cooled 6 melts of about 100 atoms (starting temperature 3600 to 4400 K) at 80 to 98 K/ps, with its pressure corrected to DFT's, to 45% of their starting temperature, and then to 300 K in a few ps. VASP, in r²SCAN+rVV10 without spin, then relaxed each glass's atoms and volume at 0 K. Springs kept the hot anions from pairing. So fast a quench leaves more disorder than a real glass has, and the composition may really crystallise or unmix.", "cell": "Number 3 of 6. One cell's values scatter about the glass's.", "atoms_in_the_cell": {"Al": 12, "Hf": 11, "N": 16, "O": 46, "Si": 15}, "structure": {"method": "A learned potential's quench, last relaxed in r²SCAN+rVV10 by our DFT code.", "cubic_cell_side_angstrom": 10.814, "positions_angstrom": {"Al": [[10.61, 8.14, 10.51], [5.13, 2.21, 0.89], [1.62, 6.6, 6.69], [7.76, 7.32, 10.5], [3.39, 4.64, 8.16], [9.34, 5.55, 1.4], [9.08, 3.24, 3.0], [5.82, 8.31, 8.62], [1.07, 6.38, 3.42], [4.78, 0.17, 7.97], [7.11, 4.11, 0.27], [1.64, 0.89, 4.38]], "Hf": [[4.88, 5.84, 5.82], [4.25, 9.38, 5.42], [9.73, 10.26, 2.82], [10.1, 2.43, 10.61], [6.04, 3.73, 3.32], [6.46, 0.76, 4.27], [9.42, 0.02, 6.05], [4.3, 2.39, 6.01], [7.14, 5.46, 8.29], [3.95, 10.8, 2.54], [2.62, 1.67, 9.51]], "N": [[9.14, 3.92, 4.67], [6.21, 1.25, 8.37], [8.0, 4.89, 2.62], [2.51, 2.41, 4.96], [4.31, 8.16, 9.8], [8.07, 10.18, 7.53], [9.65, 1.82, 1.84], [9.73, 8.61, 6.48], [7.94, 10.52, 1.64], [9.03, 0.94, 9.56], [5.19, 10.18, 1.02], [7.84, 7.48, 8.62], [1.56, 7.71, 10.49], [6.81, 9.76, 9.79], [4.97, 3.84, 7.51], [5.09, 1.63, 2.79]], "O": [[8.26, 10.62, 4.3], [7.05, 8.1, 1.03], [5.63, 3.92, 1.33], [2.77, 10.31, 4.46], [4.54, 2.69, 9.91], [7.54, 2.2, 3.02], [5.02, 9.33, 7.35], [0.57, 5.61, 7.64], [1.86, 5.11, 4.25], [1.93, 7.65, 2.56], [3.05, 5.48, 6.61], [8.82, 6.64, 4.9], [8.35, 4.45, 7.13], [2.32, 7.77, 7.82], [1.83, 1.01, 2.59], [0.13, 9.19, 1.21], [3.74, 10.73, 9.53], [3.4, 1.53, 0.79], [6.6, 5.28, 4.77], [5.67, 6.64, 7.5], [8.59, 1.83, 6.28], [2.06, 3.44, 8.37], [10.74, 3.22, 6.74], [10.01, 8.55, 3.7], [6.12, 2.6, 5.07], [8.92, 4.05, 0.44], [4.27, 7.47, 5.03], [3.47, 1.37, 7.64], [10.8, 0.36, 4.41], [10.44, 3.77, 9.25], [5.32, 9.87, 3.81], [6.92, 3.65, 9.34], [4.28, 4.24, 4.41], [7.02, 5.75, 10.37], [10.02, 9.19, 9.17], [9.42, 6.94, 0.22], [3.22, 5.77, 9.4], [1.29, 2.72, 0.34], [6.96, 2.04, 0.51], [2.82, 9.62, 1.01], [10.69, 5.64, 2.42], [0.8, 0.7, 9.81], [5.06, 0.5, 5.87], [2.67, 3.53, 2.42], [0.71, 7.08, 5.15], [0.06, 0.27, 7.42]], "Si": [[2.69, 3.8, 4.03], [5.69, 2.79, 8.71], [8.22, 5.3, 4.29], [8.8, 8.69, 7.86], [2.83, 7.35, 9.35], [9.18, 3.33, 6.25], [4.1, 9.58, 10.67], [7.99, 1.37, 1.58], [10.38, 0.07, 8.93], [7.52, 0.25, 8.89], [1.67, 8.45, 1.2], [9.99, 7.74, 5.12], [0.53, 4.06, 7.98], [2.16, 2.26, 1.6], [6.77, 9.66, 0.7]]}}, "density": {"method": "The volume that VASP's r²SCAN+rVV10 gave after the learned potential's quench.", "known_error": "It was 4% from the measured density (root mean square) in 45 oxide glasses and dense films.", "g_per_cm3": 4.82}, "thermal_conductivity": {"method": "Calculated by the harmonic theory of Allen and Feldman, in r²SCAN+rVV10 without spin, by our plane-wave PAW DFT code. That relaxed the cell's atoms again at its volume, to 0.003 eV/Å, and found its force constants by perturbation theory, at 500 eV and Γ. They were interpolated to 4×4×4 wavevectors, with the long-ranged forces of the Born charges. A mode's diffusivity sums its couplings to the others by the heat flux, and we gave that sum's delta function a Gaussian's standard deviation of 1.5 meV, which is four spacings of the lower half of the modes. The modes have Bose–Einstein statistics, and the structure is frozen at every temperature. Anharmonicity, the long free paths of sound waves, any electrons' heat and a film's interfaces are left out.", "known_error": "It usually reads low, and it failed its check on films. For about 55 bulk oxide glasses at room temperature, it gave a median 0.8 of the measured value, and 0.65 to 1.1 for eight in ten. About a quarter of those were measured as diffusivities, which we multiplied by our own heat capacities. For 19 oxide and nitride films the median was 0.8 too, but that range was 0.5 to 1.6, and it predicted the changes between one laboratory's films no better than assuming none. In–Zn and In–Ga–Zn oxides read 0.45 to 0.75, and no oxide of Hf or Zr could be checked. Other temperatures are nearly unchecked, and the cold values can be much lower still, as Si₃N₄'s was at 100 K.", "at_300_k_w_per_m_k": 0.772, "along_x_y_and_z_at_300_k_w_per_m_k": [0.721, 0.762, 0.834], "by_temperature_w_per_m_k": {"100 K": 0.348, "150 K": 0.499, "200 K": 0.616, "250 K": 0.705, "300 K": 0.772, "400 K": 0.863, "500 K": 0.917, "600 K": 0.951}}, "dielectric_response": {"method": "Perturbation theory in r²SCAN+rVV10 by our DFT code, on a shifted 2×2×2 mesh, with the ions' part from the harmonic modes at Γ. One soft mode can dominate that part in a cell.", "known_error": "These weren't themselves checked against measurements. In 356 oxide cells both constants were a median 2% above those of a method in VASP, whose static constant erred by about 25% against measured oxides. That one was 1.6 to 1.8 times too high for five of nine films with much La or Zr, and only 0.4 to 0.6 of the four highest measured constants, those of Nb₂O₅, SrTa₂O₆, LaLuO₃ and a bismuth borate.", "electronic_dielectric_constant": 3.42, "static_dielectric_constant": 9.8, "mean_born_charges_e": {"Al": 2.85, "Hf": 4.5, "N": -2.36, "O": -2.05, "Si": 3.24}}, "run_times": ["r²SCAN+rVV10 relaxation, perturbation theory with a field and Allen–Feldman sums in our DFT code (100 atoms): 542 s on 16 vCPUs (Intel Xeon)."]}